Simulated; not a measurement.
{"formula": "SrTiV2O8", "space_group": "P-3m1", "property": "relaxed structure and formation energy", "method": {"name": "r²SCAN", "program": "dft", "known_error": "On oxides and halides in our tests, it missed measured formation enthalpies by 0.07 eV per atom and volumes by 1% on average. Its competing phases and elements may have used any of our builds. Put on one zero, their energies agreed within 0.13 meV per atom in nine of ten, but about one magnetic run in fifty ended in another state."}, "notes": ["A learned potential took the relaxation's first steps, and DFT finished it. No distortion of lower symmetry was looked for, except any that an order of spins or orbitals brings, so the crystal may be unstable against one.", "The hull is built from a list of measured and predicted phases of these elements, in the same method. Most of those were relaxed by a learned potential and then loosely by DFT, which in a few left the potential's cell as it was.", "In our tests the cohesive energies of 22 transition metals missed by 0.4 eV per atom on average, and a compound carries its elements' errors in proportion.", "A label such as O1 counts that element's sites, in the structure's order.", "In our tests on thirteen oxides of pentavalent V, the gap in r²SCAN was from 13% narrower than the measured one to 30% wider, and more often wider."], "values": {"formation_energy_eV_per_atom": -2.947, "energy_above_hull_meV_per_atom": 17, "cohesive_energy_eV_per_atom": 6.16, "band_gap_eV": 2.67, "gap_is_direct": true, "least_direct_gap_eV": 2.67, "density_g_per_cm3": 3.47, "volume_Å3_per_atom": 14.58, "magnetic_order": "none", "dimensions_of_bonding": 3, "is_polar": false, "nearest_neighbours_Å": {"V–O": 1.64, "Ti–O": 1.94, "Sr–O": 2.63}, "neighbours": {"Sr": "12 O (6 at 2.63 and 6 at 3.17 Å)", "Ti": "6 O at 1.94 Å [TiO₆ octahedron, angles 86 to 94°]", "V": "4 O (1 at 1.64 and 3 at 1.73 Å) [VO₄ tetrahedron]", "O1": "1 V at 1.64 Å and 3 Sr at 3.17 Å", "O2": "1 V at 1.73 Å, 1 Ti at 1.94 Å (V–O–Ti 159°) and 1 Sr at 2.63 Å"}, "shortest_distances_of_other_pairs_Å": {"Sr–Ti": 3.35, "Sr–V": 3.56, "Ti–V": 3.61}, "lowest_mixture_of_other_formulas": [{"formula": "Sr2V2O7", "space_group": "P-1", "share_of_atoms": 0.458, "formation_energy_eV_per_atom": -3.033, "structure_is_from": "the Materials Project"}, {"formula": "TiV2O7", "space_group": "Pa-3", "share_of_atoms": 0.417, "formation_energy_eV_per_atom": -2.75, "structure_is_from": "the Materials Project"}, {"formula": "TiO2", "space_group": "I4_1/amd", "share_of_atoms": 0.125, "formation_energy_eV_per_atom": -3.326, "structure_is_from": "the Materials Project"}], "energy_above_that_mixture_meV_per_atom": 5}, "structure": {"cell": {"a": 5.493, "c": 6.694}, "sites": [["Sr", "1a", 0, 0, 0], ["Ti", "1b", 0, 0, 0.5], ["V", "2d", "1/3", "2/3", 0.2431], ["O", "2d", "1/3", "2/3", 0.9987], ["O", "6i", 0.1599, 0.8401, 0.3207]], "relaxed_in": "r²SCAN", "before_relaxation": {"source": "a calculated one from the Alexandria database", "space_group": "P-3m1", "cell": {"a": 5.585, "c": 6.766}, "sites": [["Sr", "1a", 0, 0, 0], ["Ti", "1b", 0, 0, 0.5], ["V", "2d", "1/3", "2/3", 0.2446], ["O", "2d", "1/3", "2/3", 0.9982], ["O", "6i", 0.159, 0.841, 0.3213]]}}, "notes_on_the_results": {"notes": ["Through its 12 O, Sr shares faces with 2 Ti, and edges with 6 Sr and 6 V. Through its 6 O, Ti shares faces with 2 Sr, and corners with 6 V. Through its 4 O, V shares edges with 3 Sr, and corners with 3 Ti.", "The formation energy is relative to fcc Sr (ferromagnetic in r²SCAN, unlike the real metal; the moments lower that metal by about 8 meV per Sr atom), ω-Ti (lower in r²SCAN than its usual form), bcc V and O₂ molecules.", "The crystal lies 17 meV per atom above another structure of this formula, one built by analogy with a form of SrTiP₂O₈, in space group C2/c. That structure has a formation energy of −2.964 eV per atom and 14.2 Å³ per atom, and is listed with 24 atoms in its primitive cell. On its own mesh of k-points, that structure's gap is 2.8 eV in r²SCAN.", "The TiO₂ in the mixture lies 14 meV per atom below its usual form, which is in space group P4_2/mnm (COD 9001681).", "No moments survive from a start with parallel spins.", "The band gap is direct, at Γ."]}, "run_times": {"relaxation_and_ground_state": ["The learned potential PET-OMat, first guess at the structure, which DFT may not use (12 atoms): 8 s on 4 vCPUs (AMD EPYC).", "r²SCAN single point, 2 runs (12 atoms): 10 s (4×4×4 k-mesh, spin-polarised) and 11 s (288 k-points) on 4 vCPUs (AMD EPYC).", "r²SCAN relaxation (12 atoms, 4×4×4 k-mesh, 6 steps): 13 s on 4 vCPUs (AMD EPYC).", "r²SCAN single point with band energies, 2 runs (12 atoms, 72 k-points): 7 s (bands at 7 k-points) and 10 s (bands at 38 k-points) on 4 vCPUs (AMD EPYC).", "Together these used 3.9 vCPU-minutes."]}}